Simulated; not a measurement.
{"formula": "RbTlMgF6", "space_group": "Imma", "property": "electric field gradients and quadrupole couplings", "method": {"name": "r²SCAN", "program": "dft", "known_error": "In our tests on 74 crystals, 83 quadrupole couplings of various elements lay typically 10% from the measured ones, and within 25% four times in five, though small ones can be far off."}, "notes": ["The gradients are for atoms at rest. Vzz is the tensor's principal value of largest size. A coupling is the size of eQVzz/h, for the isotope's tabulated quadrupole moment Q (Stone, IAEA, INDC(NDS)-0833, 2021). A site's number counts its element's sites in the structure's order.", "Spin–orbit coupling is left out, which can move the gradients at and beside Tl. In our tests it moved some heavy elements' by next to nothing, and Bi's in Bi₂Se₃ by over half.", "We haven't compared a gradient at Tl with measurement, so the known error doesn't cover it.", "The remaining notes are on the crystal's structure and ground state.", "The gap of a halide in r²SCAN is typically 25 to 35% too narrow, by our tests."], "caution": "Some of these results are doubtful; see the notes after them.", "values": {"sites": {"Rb": {"Vzz_1e21_V_per_m2": -1.79, "asymmetry": 0.91, "isotope": "87Rb", "quadrupole_coupling_size_MHz": 5.79, "highest_NQR_line_MHz": 3.27}, "Tl": {"Vzz_1e21_V_per_m2": -16.0, "asymmetry": 0.41}, "Mg": {"Vzz_1e21_V_per_m2": -1.94, "asymmetry": 0.04, "Vzz_axis": "towards a neighbouring F", "isotope": "25Mg", "quadrupole_coupling_size_MHz": 9.31, "highest_NQR_line_MHz": 2.79}, "F1": {"Vzz_1e21_V_per_m2": 3.72, "asymmetry": 0.47}, "F2": {"Vzz_1e21_V_per_m2": 9.37, "asymmetry": 0.66}, "F3": {"Vzz_1e21_V_per_m2": 10.0, "asymmetry": 0.22}}}, "structure": {"cell": {"a": 7.441, "b": 7.877, "c": 10.57}, "sites": [["Rb", "4e", 0, 0.25, 0.5606], ["Tl", "4a", 0, 0, 0], ["Mg", "4c", 0.25, 0.25, 0.25], ["F", "4e", 0, 0.25, 0.284], ["F", "4e", 0, 0.25, 0.9031], ["F", "16j", 0.2249, 0.0716, 0.1161]], "relaxed_in": "r²SCAN", "starting_structure": "a calculated one from the Alexandria database"}, "ground_state": {"method": "r²SCAN", "program": "dft", "energy_above_hull_meV_per_atom": 28, "magnetic_order": "none"}, "notes_on_the_results": {"notes": ["Among the atoms of Mg, Vzz lies along 2 different directions.", "Where the asymmetry is near 1, Vzz's sign and axis say little."]}, "run_times": {"this_property": ["r²SCAN single point with electric field gradients (18 atoms, 5×5×5 k-mesh): 25 s on 4 vCPUs (Intel Xeon)."]}}